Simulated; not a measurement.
{"formula": "CaY2S4", "space_group": "Fd-3m", "property": "lattice thermal conductivity", "of": {"temperature_K": 600}, "method": {"name": "the phonons' Boltzmann equation with three-phonon, four-phonon and isotope scattering, and wave-like tunnelling between branches, on forces from r²SCAN+rVV10", "program": "The DFT code, phono3py 4.13 and FourPhonon 1.3, with our own scripts for the force constants", "known_error": "In our test of r²SCAN near 300 K on 44 crystals that are bonded in three dimensions, it lay typically 13% above single crystals' measured values and 50% above polycrystals', and one in ten was off by a factor of 2."}, "notes": ["The crystal is taken as perfectly ordered, and any mixing of its elements on one kind of site, as in a solid solution, would usually lower the conductivity, and greatly if their masses differ widely.", "The conductivity is a mean over directions, for the perfect lattice as it is at 0 K, whether or not that survives to this temperature.", "The force constants were fitted to the forces in 44 randomly displaced supercells, with Born charges found by perturbation theory with r²SCAN.", "The strongest bonds set the cubic forces' share, which says little of a loosely held atom.", "The carriers' medians are weighted by the heat that each mode carries, and that of the free path needn't be the product of the other two. These medians follow whichever modes still carry the heat, so more scattering can raise them.", "Branches are counted from the lowest at each wavevector.", "The phonons' mesh has 729 wavevectors, and a listed mode's share of the heat is that of all its equivalent wavevectors together. The modes nearest Γ also stand for the longer waves that the mesh misses, so their shares, and those of the lowest frequencies, depend on the mesh.", "Tunnelling between branches is in the conductivity, and is left out of the shares of the heat and of the medians.", "Wavevectors q are in the reciprocal axes of the conventional cell.", "The remaining notes are on the crystal's structure and ground state.", "The gap in r²SCAN+rVV10 is typically 20 to 30% too narrow, by our tests."], "caution": "The crystal's structure or ground state is in some doubt; see the notes after the results.", "values": {"conductivity_W_per_m_K": 2.6, "isotopically_pure_conductivity_W_per_m_K": 2.6, "conductivity_in_100_nm_grains_W_per_m_K": 1.9, "frequency_below_which_heat_is_carried_in_100_nm_grains_cm-1": {"50%": 51, "90%": 161}, "percent_of_heat_by_the_lowest_three_branches_in_100_nm_grains": 62, "lattice_thermal_diffusivity_mm2_per_s": 1.7, "isochoric_heat_capacity_MJ_per_m3_K": 1.51, "heat_carriers": {"median_free_path_nm": 28, "median_speed_km_per_s": 2.5, "median_lifetime_ps": 8.6, "percent_of_heat_capacity_that_carries_half_the_heat": 1.0}, "frequency_below_which_heat_is_carried_cm-1": {"50%": 42, "90%": 126}, "percent_of_heat_by_frequency_cm-1": {"0 to 20": 11, "20 to 40": 36, "40 to 60": 22, "60 to 80": 9, "80 to 100": 6, "100 to 120": 4, "120 to 140": 3, "140 to 160": 1, "160 to 180": 2, "180 to 200": 2, "over 200": 3}, "percent_of_heat_by_branch": {"1": 20, "2": 30, "3": 22, "4": 3, "5": 3, "6": 7, "7 to 42": 16}, "modes_that_carry_the_most_heat": [{"branch": 3, "at": "q = (1/9, 1/9, 1/9)", "equivalent_wavevectors": 8, "frequency_cm-1": 32, "speed_km_per_s": 5.5, "lifetime_ps": 32, "percent_of_heat": 9.4}, {"branch": 3, "at": "q = (2/9, 0, 0)", "equivalent_wavevectors": 6, "frequency_cm-1": 32, "speed_km_per_s": 4.8, "lifetime_ps": 26, "percent_of_heat": 4.1}, {"branch": 1, "at": "q = (1/3, 1/9, 1/9)", "equivalent_wavevectors": 24, "frequency_cm-1": 24, "speed_km_per_s": 2.9, "lifetime_ps": 19, "percent_of_heat": 3.3}, {"branch": 2, "at": "q = (2/9, 2/9, 0)", "equivalent_wavevectors": 12, "frequency_cm-1": 26, "speed_km_per_s": 2.8, "lifetime_ps": 37, "percent_of_heat": 3.1}, {"branch": 2, "at": "q = (1/3, 1/3, 1/9)", "equivalent_wavevectors": 24, "frequency_cm-1": 36, "speed_km_per_s": 3.0, "lifetime_ps": 18, "percent_of_heat": 2.9}, {"branch": 3, "at": "q = (1/3, 1/9, 1/9)", "equivalent_wavevectors": 24, "frequency_cm-1": 54, "speed_km_per_s": 4.1, "lifetime_ps": 8.5, "percent_of_heat": 2.9}, {"branch": 3, "at": "q = (2/9, 2/9, 0)", "equivalent_wavevectors": 12, "frequency_cm-1": 48, "speed_km_per_s": 4.5, "lifetime_ps": 13, "percent_of_heat": 2.9}, {"branch": 2, "at": "q = (2/9, 0, 0)", "equivalent_wavevectors": 6, "frequency_cm-1": 18, "speed_km_per_s": 2.7, "lifetime_ps": 58, "percent_of_heat": 2.7}], "heat_capacity_weighted_anharmonic_linewidth_percent_of_frequency": 3.0, "cubic_forces_at_classical_thermal_displacements_percent_of_harmonic": 27, "four_phonon_percent_of_heat_carrying_phonons_scattering": 13, "tunnelling_percent_of_conductivity": 12}, "structure": {"origin_choice": 2, "cell": {"a": 11.443}, "sites": [["Ca", "8a", 0.125, 0.125, 0.125], ["Y", "16d", 0.5, 0.5, 0.5], ["S", "32e", 0.2608, 0.2608, 0.2608]], "relaxed_in": "r²SCAN+rVV10", "starting_structure": "a calculated one from the Open Quantum Materials Database"}, "ground_state": {"method": "r²SCAN+rVV10", "program": "dft", "energy_above_hull_meV_per_atom": 63, "magnetic_order": "none"}, "notes_on_the_results": {"notes": ["The conductivity would be 14% higher without four-phonon scattering, and 1% lower in the relaxation-time approximation.", "Our own correction for the longest sound waves, which phono3py's mesh samples poorly, gives 10% of the conductivity.", "The grains' walls are taken to scatter every phonon. The conductivity in grains includes 0.31 W/(m K) of tunnelling, which was calculated again with the walls' scattering added to the modes' widths.", "Tunnelling isn't calculated again for the mean values without four-phonon scattering and with one isotope of each element, but is held at 0.33 W/(m K).", "By the fitted force constants, the lowest optical mode at Γ is 62 cm⁻¹, with 73% of its kinetic energy on Y and 27% on S; and the lowest mode of the waves that double the cell, at L, is 37 cm⁻¹, moving the atoms mostly across the wavevector, with 57% of its kinetic energy on Y and 37% on S. Under 40 cm⁻¹ the fit can be off by tens of cm⁻¹, and can hide a weak instability. A mode can be low because its atoms are heavy, so these shares needn't show which atom is held most loosely.", "A separate calculation of its harmonic spectrum, by frozen waves, found no imaginary mode at its own wavevectors.", "The remaining notes are on the crystal's structure and ground state.", "Another structure of this formula, one from the Materials Project in space group Pnma, lies 63 meV per atom below the crystal."]}, "run_times": {"this_property": ["Drawing of randomly displaced supercells: 1 s on 4 vCPUs (AMD EPYC).", "r²SCAN+rVV10 single point, 48 runs: from 5 s (42 atoms, 4 k-points) to 41 s (70 atoms, 2×2×2 k-mesh) on 16 vCPUs (Intel Xeon), summing to 13 min.", "r²SCAN DFPT permittivity and Born charges with their ground state (14 atoms, 4×4×4 k-mesh, further k-points of its own for the field's response): 11 s on 16 vCPUs (Intel Xeon).", "phono3py and FourPhonon, phonon Boltzmann transport with three-phonon scattering and randomly sampled four-phonon processes, after a fit of force constants to given forces (14 atoms, 729 three-phonon q-points): 1.9 min on 16 vCPUs (AMD EPYC).", "Together these used 4.1 vCPU-hours."]}}